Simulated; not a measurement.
{"series": "Responses to fields and strains: ZnO with n Mg on cation sites, in a cell of 48 formula units, with the dopants confined to every second basal plane, stress-free", "what_changes": "the number n", "about": "These values are gathered from the members' own records, and the series may have further members that aren't given here. A pair of members is compared in the methods that have both. The methods disagree on it if two put it in opposite orders, each by more than any stated margin, and it's otherwise too close to tell if one is within that margin. Signs are counted likewise. A percentage is null where the mean size is within the margin. Agreement between methods doesn't show that they're right.", "quantities": [{"quantity": "the wurtzite phase's static permittivity along c", "methods_and_checks": ["DFT, for one domain at 0 K, from structures that the learned potential PET-MAD proposed. Each functional has its own relaxations. Against measurements, the static permittivity of stress-free cells in r²SCAN+rVV10 had errors of +12 to +18% (2 values) in ZnO and its alloys."], "members": [{"member": "n = 0 (Zn48O48)", "r²SCAN+rVV10": 9.52, "r²SCAN": 9.65, "PBEsol": 10.86, "LDA": 10.11, "HSE06": 9.04}, {"member": "n = 12 (Zn36Mg12O48)", "r²SCAN+rVV10": 8.42, "r²SCAN": 8.52, "PBEsol": 9.29, "LDA": 8.74, "HSE06": 8.2}, {"member": "n = 24 (Zn24Mg24O48)", "r²SCAN+rVV10": 7.51, "r²SCAN": 7.56, "PBEsol": 8.17, "LDA": 7.77, "HSE06": 7.39}], "agreement": {"margin": 0.05, "all methods": {"on_each_member's_sign": {"agree": 3, "disagree": 0}, "on_each_pair's_order": {"agree": 3, "disagree": 0}}, "r²SCAN against r²SCAN+rVV10": {"on_each_member's_sign": {"agree": 3, "disagree": 0}, "on_each_pair's_order": {"agree": 3, "disagree": 0}, "mean_difference": 0.0933, "mean_absolute_difference_as_percent_of_the_mean_size": 1.1, "mean_absolute_difference_in_changes_between_members_as_percent_of_their_mean_size": 4.0}, "PBEsol against r²SCAN+rVV10": {"on_each_member's_sign": {"agree": 3, "disagree": 0}, "on_each_pair's_order": {"agree": 3, "disagree": 0}, "mean_difference": 0.957, "mean_absolute_difference_as_percent_of_the_mean_size": 11.3, "mean_absolute_difference_in_changes_between_members_as_percent_of_their_mean_size": 33.8}, "LDA against r²SCAN+rVV10": {"on_each_member's_sign": {"agree": 3, "disagree": 0}, "on_each_pair's_order": {"agree": 3, "disagree": 0}, "mean_difference": 0.39, "mean_absolute_difference_as_percent_of_the_mean_size": 4.6, "mean_absolute_difference_in_changes_between_members_as_percent_of_their_mean_size": 16.4}, "HSE06 against r²SCAN+rVV10": {"on_each_member's_sign": {"agree": 3, "disagree": 0}, "on_each_pair's_order": {"agree": 3, "disagree": 0}, "mean_difference": -0.273, "mean_absolute_difference_as_percent_of_the_mean_size": 3.2, "mean_absolute_difference_in_changes_between_members_as_percent_of_their_mean_size": 17.9}}}, {"quantity": "the wurtzite phase's e33, in C/m²", "methods_and_checks": ["DFT, for one domain at 0 K, from structures that the learned potential PET-MAD proposed. Each functional has its own relaxations. Against measurements, the constants e of stress-free cells in r²SCAN+rVV10 had errors of +9 to +43% (3 values) in ZnO and its alloys."], "members": [{"member": "n = 0 (Zn48O48)", "r²SCAN+rVV10": 1.33, "r²SCAN": 1.26, "PBEsol": 1.25, "LDA": 1.32, "HSE06": 1.16}, {"member": "n = 12 (Zn36Mg12O48)", "r²SCAN+rVV10": 1.41, "r²SCAN": 1.35, "PBEsol": 1.34, "LDA": 1.41, "HSE06": 1.27}, {"member": "n = 24 (Zn24Mg24O48)", "r²SCAN+rVV10": 1.56, "r²SCAN": 1.49, "PBEsol": 1.51, "LDA": 1.6, "HSE06": 1.42}], "agreement": {"margin": 0.015, "all methods": {"on_each_member's_sign": {"agree": 3, "disagree": 0}, "on_each_pair's_order": {"agree": 3, "disagree": 0}}, "r²SCAN against r²SCAN+rVV10": {"on_each_member's_sign": {"agree": 3, "disagree": 0}, "on_each_pair's_order": {"agree": 3, "disagree": 0}, "mean_difference": -0.0667, "mean_absolute_difference_as_percent_of_the_mean_size": 4.7, "mean_absolute_difference_in_changes_between_members_as_percent_of_their_mean_size": 4.3}, "PBEsol against r²SCAN+rVV10": {"on_each_member's_sign": {"agree": 3, "disagree": 0}, "on_each_pair's_order": {"agree": 3, "disagree": 0}, "mean_difference": -0.0667, "mean_absolute_difference_as_percent_of_the_mean_size": 4.7, "mean_absolute_difference_in_changes_between_members_as_percent_of_their_mean_size": 13.0}, "LDA against r²SCAN+rVV10": {"on_each_member's_sign": {"agree": 3, "disagree": 0}, "on_each_pair's_order": {"agree": 3, "disagree": 0}, "mean_difference": 0.01, "mean_absolute_difference_as_percent_of_the_mean_size": 1.2, "mean_absolute_difference_in_changes_between_members_as_percent_of_their_mean_size": 21.7}, "HSE06 against r²SCAN+rVV10": {"on_each_member's_sign": {"agree": 3, "disagree": 0}, "on_each_pair's_order": {"agree": 3, "disagree": 0}, "mean_difference": -0.15, "mean_absolute_difference_as_percent_of_the_mean_size": 10.5, "mean_absolute_difference_in_changes_between_members_as_percent_of_their_mean_size": 13.0}}}, {"quantity": "the wurtzite phase's d33 with its plane clamped, in pm/V", "methods_and_checks": ["DFT, for one domain at 0 K, from structures that the learned potential PET-MAD proposed. Each functional has its own relaxations. Against measurements, the constants d of stress-free cells in r²SCAN+rVV10 had errors of +71 to +122% (2 values) in ZnO and its alloys."], "members": [{"member": "n = 0 (Zn48O48)", "r²SCAN+rVV10": 5.95, "r²SCAN": 5.71, "PBEsol": 5.75, "LDA": 5.51, "HSE06": 5.3}, {"member": "n = 12 (Zn36Mg12O48)", "r²SCAN+rVV10": 6.93, "r²SCAN": 6.67, "PBEsol": 6.83, "LDA": 6.6, "HSE06": 6.26}, {"member": "n = 24 (Zn24Mg24O48)", "r²SCAN+rVV10": 8.72, "r²SCAN": 8.24, "PBEsol": 8.89, "LDA": 8.75, "HSE06": 7.73}], "agreement": {"margin": 0.05, "all methods": {"on_each_member's_sign": {"agree": 3, "disagree": 0}, "on_each_pair's_order": {"agree": 3, "disagree": 0}}, "r²SCAN against r²SCAN+rVV10": {"on_each_member's_sign": {"agree": 3, "disagree": 0}, "on_each_pair's_order": {"agree": 3, "disagree": 0}, "mean_difference": -0.327, "mean_absolute_difference_as_percent_of_the_mean_size": 4.5, "mean_absolute_difference_in_changes_between_members_as_percent_of_their_mean_size": 8.7}, "PBEsol against r²SCAN+rVV10": {"on_each_member's_sign": {"agree": 3, "disagree": 0}, "on_each_pair's_order": {"agree": 3, "disagree": 0}, "mean_difference": -0.0433, "mean_absolute_difference_as_percent_of_the_mean_size": 2.2, "mean_absolute_difference_in_changes_between_members_as_percent_of_their_mean_size": 13.4}, "LDA against r²SCAN+rVV10": {"on_each_member's_sign": {"agree": 3, "disagree": 0}, "on_each_pair's_order": {"agree": 3, "disagree": 0}, "mean_difference": -0.247, "mean_absolute_difference_as_percent_of_the_mean_size": 3.7, "mean_absolute_difference_in_changes_between_members_as_percent_of_their_mean_size": 17.0}, "HSE06 against r²SCAN+rVV10": {"on_each_member's_sign": {"agree": 3, "disagree": 0}, "on_each_pair's_order": {"agree": 3, "disagree": 0}, "mean_difference": -0.77, "mean_absolute_difference_as_percent_of_the_mean_size": 10.7, "mean_absolute_difference_in_changes_between_members_as_percent_of_their_mean_size": 12.3}}}, {"quantity": "the wurtzite phase's thickness coupling kt², in %", "methods_and_checks": ["DFT, for one domain at 0 K, from structures that the learned potential PET-MAD proposed. Each functional has its own relaxations. This quantity wasn't checked against measurements in ZnO."], "members": [{"member": "n = 0 (Zn48O48)", "r²SCAN+rVV10": 8.6, "r²SCAN": 7.8, "PBEsol": 6.9, "LDA": 7.5, "HSE06": 7.1}, {"member": "n = 12 (Zn36Mg12O48)", "r²SCAN+rVV10": 11.6, "r²SCAN": 10.7, "PBEsol": 10.0, "LDA": 10.7, "HSE06": 9.9}, {"member": "n = 24 (Zn24Mg24O48)", "r²SCAN+rVV10": 17.0, "r²SCAN": 15.5, "PBEsol": 15.7, "LDA": 16.9, "HSE06": 14.4}], "agreement": {"margin": 0.15, "all methods": {"on_each_member's_sign": {"agree": 3, "disagree": 0}, "on_each_pair's_order": {"agree": 3, "disagree": 0}}, "r²SCAN against r²SCAN+rVV10": {"on_each_member's_sign": {"agree": 3, "disagree": 0}, "on_each_pair's_order": {"agree": 3, "disagree": 0}, "mean_difference": -1.07, "mean_absolute_difference_as_percent_of_the_mean_size": 8.6, "mean_absolute_difference_in_changes_between_members_as_percent_of_their_mean_size": 8.3}, "PBEsol against r²SCAN+rVV10": {"on_each_member's_sign": {"agree": 3, "disagree": 0}, "on_each_pair's_order": {"agree": 3, "disagree": 0}, "mean_difference": -1.53, "mean_absolute_difference_as_percent_of_the_mean_size": 12.4, "mean_absolute_difference_in_changes_between_members_as_percent_of_their_mean_size": 4.8}, "LDA against r²SCAN+rVV10": {"on_each_member's_sign": {"agree": 3, "disagree": 0}, "on_each_pair's_order": {"agree": 3, "disagree": 0}, "mean_difference": -0.7, "mean_absolute_difference_as_percent_of_the_mean_size": 5.6, "mean_absolute_difference_in_changes_between_members_as_percent_of_their_mean_size": 11.9}, "HSE06 against r²SCAN+rVV10": {"on_each_member's_sign": {"agree": 3, "disagree": 0}, "on_each_pair's_order": {"agree": 3, "disagree": 0}, "mean_difference": -1.93, "mean_absolute_difference_as_percent_of_the_mean_size": 15.6, "mean_absolute_difference_in_changes_between_members_as_percent_of_their_mean_size": 13.1}}}, {"quantity": "the wurtzite phase's C33, in GPa", "methods_and_checks": ["DFT, for one domain at 0 K, from structures that the learned potential PET-MAD proposed. Each functional has its own relaxations. Against measurements, the stiffness of stress-free cells in r²SCAN+rVV10 had errors of −19 to +14% (5 values) in ZnO and its alloys."], "members": [{"member": "n = 0 (Zn48O48)", "r²SCAN+rVV10": 223.0, "r²SCAN": 221.0, "PBEsol": 217.0, "LDA": 239.0, "HSE06": 219.0}, {"member": "n = 12 (Zn36Mg12O48)", "r²SCAN+rVV10": 204.0, "r²SCAN": 203.0, "PBEsol": 196.0, "LDA": 214.0, "HSE06": 203.0}, {"member": "n = 24 (Zn24Mg24O48)", "r²SCAN+rVV10": 179.0, "r²SCAN": 181.0, "PBEsol": 170.0, "LDA": 182.0, "HSE06": 184.0}], "agreement": {"margin": 1.5, "all methods": {"on_each_member's_sign": {"agree": 3, "disagree": 0}, "on_each_pair's_order": {"agree": 3, "disagree": 0}}, "r²SCAN against r²SCAN+rVV10": {"on_each_member's_sign": {"agree": 3, "disagree": 0}, "on_each_pair's_order": {"agree": 3, "disagree": 0}, "mean_difference": -0.333, "mean_absolute_difference_as_percent_of_the_mean_size": 0.8, "mean_absolute_difference_in_changes_between_members_as_percent_of_their_mean_size": 9.1}, "PBEsol against r²SCAN+rVV10": {"on_each_member's_sign": {"agree": 3, "disagree": 0}, "on_each_pair's_order": {"agree": 3, "disagree": 0}, "mean_difference": -7.67, "mean_absolute_difference_as_percent_of_the_mean_size": 3.8, "mean_absolute_difference_in_changes_between_members_as_percent_of_their_mean_size": 6.8}, "LDA against r²SCAN+rVV10": {"on_each_member's_sign": {"agree": 3, "disagree": 0}, "on_each_pair's_order": {"agree": 3, "disagree": 0}, "mean_difference": 9.67, "mean_absolute_difference_as_percent_of_the_mean_size": 4.8, "mean_absolute_difference_in_changes_between_members_as_percent_of_their_mean_size": 29.5}, "HSE06 against r²SCAN+rVV10": {"on_each_member's_sign": {"agree": 3, "disagree": 0}, "on_each_pair's_order": {"agree": 3, "disagree": 0}, "mean_difference": 0.0, "mean_absolute_difference_as_percent_of_the_mean_size": 1.7, "mean_absolute_difference_in_changes_between_members_as_percent_of_their_mean_size": 20.5}}}]}